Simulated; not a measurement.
{"formula": "AgAlS2", "space_group": "P3m1", "property": "quasiparticle band gap", "method": {"name": "G₀W₀ from r²SCAN, without phonons or spin–orbit coupling, but for the values that name the coupling", "program": "dft", "known_error": "In our tests on 16 compounds of silver, whose filled d levels lie near the valence top, G₀W₀ from r²SCAN was 0.2 eV narrower than the measured gap on average."}, "notes": ["G₀W₀ from r²SCAN falls short by 0.4 eV in AgI, 0.5 in ZnO and, at worst, 1.35 in CdF₂.", "For the gap with spin–orbit coupling, each band edge is moved as the coupling moves it in r²SCAN.", "The DFT code gives the quasiparticle levels, and our own scripts extrapolate them in plane waves and k-points and interpolate them onto a denser mesh of k-points.", "Coordinates of k are in the reciprocal axes of the conventional cell.", "The remaining notes are on the crystal's structure and ground state.", "The measured crystal that matches it was made under high pressure, and may be only metastable at normal pressure.", "A real form can lie above another if it is made at high pressure or temperature. DFT can also misrank two forms, as r²SCAN puts rutile above anatase, and hcp Co above bcc."], "structure": {"cell": {"a": 3.517, "c": 6.852}, "sites": [["Ag", "1a", 0, 0, 0], ["Al", "1b", "1/3", "2/3", 0.4652], ["S", "1a", 0, 0, 0.6462], ["S", "1c", "2/3", "1/3", 0.2614]], "relaxed_in": "r²SCAN", "starting_structure": "a measured one from the Crystallography Open Database"}, "values": {"band_gap_eV": 3.07, "gap_type": "indirect", "valence_top_at": "near k = (0, 0.17, 0.06)", "conduction_bottom_at": "Γ", "least_direct_gap_eV": 3.17, "least_direct_gap_at": "Γ", "numerical_error_eV": 0.06, "quasiparticle_weight_at_valence_top": 0.78, "quasiparticle_weight_at_conduction_bottom": 0.8, "gap_between_the_same_states_in_r²SCAN_eV": 2.32, "gap_between_the_same_states_with_bare_exchange_eV": 9.1, "band_gap_with_spin_orbit_eV": 3.06, "least_direct_gap_with_spin_orbit_eV": 3.14}, "measured": ["Measured on AgAlS2 (I-42d): band gap 3.13 eV (single crystal, room-temperature gap).", "Measured on AgAlS2 (chalcopyrite, I-42d): band gap 3.13 eV."], "ground_state": {"method": "r²SCAN", "program": "dft", "energy_above_hull_meV_per_atom": 74, "band_gap_eV": 2.32, "magnetic_order": "none"}, "notes_on_the_results": {"notes": ["On 72 k-points, with the screening and the empty bands cut off at 100 eV, G₀W₀'s gap is an unconverged 2.93 eV. Extrapolating the mesh, from 32 and 72 points, changes that by 0.00 eV. Extrapolating the basis, by runs with harder PAW files and cutoffs of up to 400 eV on a coarser mesh, and by a remainder that is fitted to higher cutoffs in small cells, changes it by +0.15 eV. An edge lies between the mesh's points, where the correction is interpolated. The numerical error is about ±0.06 eV, mostly from the basis.", "Spin–orbit coupling changes r²SCAN's gap by under 0.02 eV.", "The remaining notes are on the crystal's structure and ground state.", "The crystal lies 74 meV per atom above another structure of this formula, a measured one (COD 1509153) in space group I-42d."]}, "run_times": {"this_property": ["G₀W₀@r²SCAN quasiparticle energies with their ground state, 6 runs (4 atoms): from 6 s (9 k-points, 184 bands, 100 eV screening cutoff) to 54 s (9 k-points, 1,355 bands, 400 eV screening cutoff) on 4 vCPUs (AMD EPYC), summing to 2.0 min.", "r²SCAN single point with band energies, 2 runs (4 atoms, 196 k-points): 3 s (bands at 2 k-points) and 4 s (bands at 10 k-points) on 4 vCPUs (AMD EPYC).", "r²SCAN+SOC single point with band energies (4 atoms, 196 k-points, with a search for the band edges over many further k-points): 10 s on 4 vCPUs (AMD EPYC).", "Together these used 9.0 vCPU-minutes."]}}